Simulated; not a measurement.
{"formula": "CsNaSn2Br6", "space_group": "R3", "property": "band gap", "method": {"name": "HSE06, without phonons or spin–orbit coupling, but for the values that name the coupling", "program": "dft", "known_error": "In our tests on 31 oxides and halides of Zn, Cd, Ga, In, Ge, Sn or Sb, HSE06's gap was nearly always narrower than the measured one, by 0.55 eV on average."}, "notes": ["HSE06's band edges were sought on its k-mesh, at points where the ground state's bands lie at or near their edges, and where its own levels pointed to a narrower gap. So a place that symmetry doesn't fix is usually taken from those bands, and is only rough.", "The change that spin–orbit coupling makes to the gap is from HSE06 made self-consistent with it.", "If this is a halide perovskite, its gap with the coupling is far too narrow: in our tests by 0.5 eV with germanium, and in static cubic cells by 1.1 to 2.1 with tin and 1.5 with lead.", "Coordinates of k are in the reciprocal axes of the conventional cell."], "structure": {"cell": {"a": 7.759, "c": 21.002}, "sites": [["Cs", "3a", 0, 0, 0], ["Na", "3a", 0, 0, 0.4688], ["Sn", "3a", 0, 0, 0.2678], ["Sn", "3a", 0, 0, 0.783], ["Br", "9b", -0.0002, 0.5557, 0.0416], ["Br", "9b", 0.0283, 0.3622, 0.8652]], "relaxed_in": "r²SCAN+rVV10", "starting_structure": "a calculated one from the Alexandria database"}, "values": {"band_gap_eV": 2.32, "gap_type": "indirect", "valence_top_at": "Γ", "conduction_bottom_at": "near k = (0, 0, 0.46)", "least_direct_gap_eV": 2.42, "least_direct_gap_at": "Γ", "band_gap_with_spin_orbit_eV": 2.08, "least_direct_gap_with_spin_orbit_eV": 2.18}, "ground_state": {"method": "r²SCAN+rVV10", "program": "dft", "energy_above_hull_meV_per_atom": 62, "band_gap_eV": 1.96, "band_gap_with_spin_orbit_eV": 1.73, "magnetic_order": "none"}, "notes_on_the_results": {"notes": ["At their nearest, the two edges' k-points lie 0.14 Å⁻¹ apart."]}, "run_times": {"this_property": ["HSE06 single point with band energies, 2 runs (10 atoms): 10 s (16 k-points, bands at 1 k-point) and 26 s (3×3×3 k-mesh, bands at 2 k-points) on 16 vCPUs (Intel Xeon).", "HSE06+SOC single point with band energies (10 atoms, 16 k-points, bands at 1 k-point): 94 s on 16 vCPUs (Intel Xeon).", "Together these used 35 vCPU-minutes."]}}